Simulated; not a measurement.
{"material": "amorphous SiO₂/largely crystalline HfO₂ with an oxide layer of 50% Bi and 50% Ge", "family": "dipole layers between amorphous silica and largely crystalline hafnia", "design": {"dopant": "Ge", "codopant": "Bi", "share": 50}, "added_cations_1e14_per_cm2": {"Bi": 3.63, "Ge": 3.63}, "method": "Learned potentials made this structure. NEP89 quenched the two films, and PET-MAD relaxed them, and then, with every mass set to 25 u, melted the middle of the stack at 5000 K, held it at 3200 K for 4.5 ps, cooled it to 1400 K in 9 ps and then to 100 K, and relaxed it. r²SCAN at 500 eV (PAW, Γ point, dipole correction) then relaxed it for up to 12 steps, towards 0.12 eV/Å. Atoms tagged 0 stayed where the potentials put them, and those tagged 2 moved as one body. The undoped stacks' and crystalline oxides' values were calculated beforehand in the DFT code, with the same PAW files. A threshold shift is the vacuum step of a blank, which is the same stack with a layer of HfO₂, less this stack's.", "check_against_measurements": "This method missed its check: for six elements, differences between mean shifts were 0.32 V off, where 0.25 was allowed and predicting no change gives 0.44. That supports a large change's direction, and not its size. The other quantities are unchecked. No measured shift was compared for Bi. No measured shift was compared for Ge.", "limits": "There is no silicon channel, gate metal or fixed charge, and the layer was put at the interface by hand. The potentials have no explicit long-range electrostatics. PET-MAD's energies favour large dipoles more than r²SCAN's do, so it probably exaggerates differences between layers. The slab's free faces can set its gap. The melt's height is fixed by an assumed volume for each oxide, which the added thickness mostly repeats.", "note": "This is one small glass. Its step scatters from glass to glass by 0.6 to 1.2 V, depending on the layer, so only the mean of many is a prediction. A state's shares are as the DFT code divides it among the atoms, and another division would give other shares.", "zero_of_the_shifts": "The blank only adds HfO₂ to HfO₂, which should shift nothing, yet its vacuum step lies 0.26 ± 0.05 V from that of the stack with no layer, for an unknown cause. So the zero of these shifts is unsure by about that much, and those from the blank were mostly more negative than the measured ones.", "threshold_shift_of_all_cells_V": {"mean": -0.493, "standard_error": 0.067, "cells": 128, "mean_from_the_stack_with_no_layer": -0.228}, "r2SCAN": {"vacuum_step_hafnia_less_silica_eV": -0.742, "slab_gap_eV": 3.235, "highest_filled_state_shares": {"Si": 0.0, "O": 0.95, "Hf": 0.05, "Bi": 0.0, "Ge": 0.0}, "lowest_empty_state_shares": {"Si": 0.01, "O": 0.46, "Hf": 0.03, "Bi": 0.47, "Ge": 0.03}, "threshold_shift_V": -0.65, "largest_force_left_eV_per_angstrom": 0.09, "dopants": {"Bi": {"effective_coordination_number": 3.9, "oxygen_bond_angstrom": 2.215, "share_of_its_oxygens_on_Si": 0.31, "share_of_its_oxygens_on_Hf": 0.62}, "Ge": {"effective_coordination_number": 4.12, "oxygen_bond_angstrom": 1.767, "share_of_its_oxygens_on_Si": 0.25, "share_of_its_oxygens_on_Hf": 0.62}}, "Si_O_Si_bridges": 41, "oxygens_on_one_Si": 13, "O_O_bonds": 0}, "structure_from_the_learned_potentials": {"cell_angstrom": [10.5, 10.5, 29.0], "elements": "Si O O O O O O O O O Si Si O Si O O O O O Si O O Si Si Si O O Si O O O O O Si Si Si Si O O O Si O Si O O Si O Si O O O O O O O Si Si O O Si O Si Si O O Si O O O O O Si Hf Hf O Hf Hf O O O Hf O Hf O O O O O O O O O O O Hf Hf O O O O O O O O O O O Hf O O O Hf O Hf Hf O Hf O O Hf O Hf Hf O O Hf O O Hf O O Hf Hf O Hf O O O Hf O Hf O O Hf Bi O O O Ge Bi O Bi O Ge O Ge O O O Bi O O Ge O O O", "tags": "0100100000001111101000011001101000111101010101101010101100100110000111101112121222122222222111221122211212211212121112121222111221112121111212211111111111111111111111", "positions_angstrom": [[1.001, 0.464, 6.041], [0.267, 9.894, 10.405], [0.733, 9.462, 5.415], [10.414, 1.648, 5.7], [2.182, 10.238, 14.551], [9.079, 9.995, 8.379], [3.467, 5.588, 7.254], [7.79, 6.24, 5.053], [2.524, 7.428, 5.428], [0.857, 7.606, 7.366], [3.625, 1.691, 6.505], [9.263, 5.832, 5.636], [0.358, 3.894, 10.849], [3.617, 10.162, 15.326], [7.158, 3.824, 11.914], [6.468, 6.153, 11.486], [5.556, 7.324, 9.447], [1.061, 4.887, 7.603], [0.093, 9.622, 13.204], [0.24, 6.236, 7.996], [2.949, 3.075, 6.992], [9.174, 3.035, 7.733], [0.988, 7.881, 5.764], [7.665, 5.141, 11.123], [3.481, 3.367, 10.658], [4.939, 6.402, 5.105], [7.831, 2.153, 5.675], [0.78, 2.33, 10.778], [0.152, 6.281, 9.602], [4.55, 7.909, 7.185], [5.029, 2.946, 10.422], [6.599, 3.22, 7.733], [0.977, 0.293, 7.647], [2.572, 4.368, 7.866], [6.493, 2.577, 11.126], [10.468, 0.165, 8.964], [0.065, 5.481, 11.011], [7.374, 9.085, 10.211], [10.41, 6.859, 5.044], [5.413, 8.332, 12.137], [3.802, 6.824, 6.22], [7.569, 2.308, 9.905], [9.294, 2.764, 6.109], [7.9, 4.804, 9.524], [5.089, 1.95, 5.837], [5.305, 7.184, 11.002], [2.994, 4.281, 9.406], [7.906, 3.385, 8.71], [2.405, 2.16, 10.649], [3.947, 0.714, 7.738], [6.213, 1.377, 12.109], [9.305, 6.053, 7.26], [0.022, 1.716, 9.485], [6.349, 5.993, 7.215], [1.141, 6.107, 12.051], [0.712, 9.579, 14.702], [7.565, 9.588, 8.709], [6.233, 4.165, 5.278], [8.617, 0.109, 11.853], [6.339, 5.727, 5.608], [6.504, 0.295, 8.483], [4.966, 0.315, 8.908], [10.184, 10.478, 11.878], [2.498, 0.951, 5.593], [7.126, 8.416, 7.69], [6.422, 2.822, 6.146], [9.533, 4.225, 5.384], [9.089, 5.695, 11.651], [3.778, 6.643, 10.977], [4.881, 6.211, 18.396], [4.717, 10.342, 10.344], [5.906, 7.376, 7.92], [1.687, 2.854, 19.806], [8.722, 2.948, 19.833], [0.662, 8.009, 15.181], [8.824, 7.057, 23.528], [5.478, 7.826, 19.896], [1.82, 8.312, 21.943], [3.462, 9.469, 20.33], [1.824, 0.337, 22.138], [3.573, 9.724, 22.427], [5.323, 8.312, 21.945], [8.146, 3.141, 16.545], [0.076, 5.908, 23.951], [3.573, 3.101, 23.898], [8.823, 5.585, 22.142], [0.073, 8.347, 23.9], [5.322, 3.061, 21.942], [7.069, 3.1, 23.898], [7.072, 8.35, 23.903], [3.574, 0.661, 23.952], [3.48, 6.972, 20.306], [2.04, 4.495, 18.592], [7.141, 9.402, 20.289], [3.573, 4.472, 22.427], [0.073, 9.722, 22.43], [5.305, 9.208, 18.488], [10.492, 1.641, 19.995], [0.074, 3.099, 23.896], [7.072, 0.66, 23.956], [1.824, 3.062, 21.942], [9.744, 2.936, 15.497], [0.044, 4.222, 20.259], [3.574, 5.91, 23.954], [2.053, 6.919, 18.233], [8.822, 8.312, 21.945], [5.325, 0.336, 22.138], [0.001, 0.358, 18.452], [3.787, 4.268, 20.282], [5.322, 5.586, 22.139], [0.73, 5.114, 16.444], [7.073, 9.722, 22.432], [1.717, 9.785, 18.412], [1.825, 7.057, 23.525], [5.447, 2.836, 19.792], [9.097, 4.147, 18.184], [6.725, 9.992, 11.885], [8.822, 0.336, 22.143], [5.497, 3.668, 17.946], [5.324, 1.807, 23.525], [8.562, 1.622, 18.005], [8.823, 1.808, 23.527], [5.323, 7.057, 23.528], [7.072, 5.911, 23.952], [3.361, 1.757, 19.769], [7.016, 0.131, 18.641], [8.872, 9.505, 18.265], [0.074, 0.66, 23.952], [1.824, 1.809, 23.525], [0.129, 6.897, 20.054], [0.011, 9.49, 20.241], [1.752, 8.28, 19.855], [7.072, 4.473, 22.427], [1.081, 2.085, 17.816], [0.074, 4.473, 22.426], [7.231, 5.002, 16.351], [7.059, 4.1, 20.299], [9.445, 7.093, 17.852], [8.882, 7.996, 19.795], [1.826, 5.587, 22.135], [0.083, 5.514, 18.479], [3.569, 8.351, 23.897], [8.822, 3.062, 21.943], [3.738, 0.102, 18.626], [5.25, 7.254, 14.366], [10.293, 10.22, 15.946], [4.818, 0.4, 14.546], [7.08, 9.666, 13.907], [2.851, 5.87, 12.201], [1.212, 3.07, 15.937], [4.004, 8.558, 15.479], [8.832, 8.528, 16.276], [7.154, 1.608, 20.105], [5.67, 5.157, 17.099], [7.209, 6.931, 19.707], [3.324, 5.639, 19.174], [4.6, 5.684, 15.816], [3.329, 6.566, 13.711], [7.014, 10.015, 16.554], [2.197, 6.722, 15.974], [5.397, 1.254, 18.42], [3.287, 4.176, 12.062], [6.52, 0.362, 15.07], [0.353, 1.472, 12.076], [7.017, 1.987, 15.38], [3.395, 0.388, 16.712]]}, "structure_after_r2SCAN": {"cell_angstrom": [10.5, 10.5, 29.0], "elements": "Si O O O O O O O O O Si Si O Si O O O O O Si O O Si Si Si O O Si O O O O O Si Si Si Si O O O Si O Si O O Si O Si O O O O O O O Si Si O O Si O Si Si O O Si O O O O O Si Hf Hf O Hf Hf O O O Hf O Hf O O O O O O O O O O O Hf Hf O O O O O O O O O O O Hf O O O Hf O Hf Hf O Hf O O Hf O Hf Hf O O Hf O O Hf O O Hf Hf O Hf O O O Hf O Hf O O Hf Bi O O O Ge Bi O Bi O Ge O Ge O O O Bi O O Ge O O O", "tags": "0100100000001111101000011001101000111101010101101010101100100110000111101112121222122222222111221122211212211212121112121222111221112121111212211111111111111111111111", "positions_angstrom": [[1.001, 0.464, 6.041], [0.33, 9.848, 10.366], [0.733, 9.462, 5.415], [10.414, 1.648, 5.7], [2.33, 10.028, 14.472], [9.079, 9.995, 8.379], [3.467, 5.588, 7.254], [7.79, 6.24, 5.053], [2.524, 7.428, 5.428], [0.857, 7.606, 7.366], [3.625, 1.691, 6.505], [9.263, 5.832, 5.636], [0.39, 3.84, 10.834], [3.759, 9.97, 15.254], [7.14, 3.778, 11.898], [6.522, 6.144, 11.496], [5.577, 7.293, 9.445], [1.061, 4.887, 7.603], [0.215, 9.502, 13.14], [0.24, 6.236, 7.996], [2.949, 3.075, 6.992], [9.174, 3.035, 7.733], [0.988, 7.881, 5.764], [7.687, 5.097, 11.134], [3.495, 3.282, 10.614], [4.939, 6.402, 5.105], [7.831, 2.153, 5.675], [0.796, 2.273, 10.76], [0.149, 6.252, 9.608], [4.55, 7.909, 7.185], [5.041, 2.852, 10.383], [6.599, 3.22, 7.733], [0.977, 0.293, 7.647], [2.572, 4.368, 7.866], [6.51, 2.518, 11.096], [10.475, 0.139, 8.958], [0.093, 5.424, 11.009], [7.386, 9.052, 10.199], [10.41, 6.859, 5.044], [5.424, 8.288, 12.135], [3.802, 6.824, 6.22], [7.599, 2.288, 9.889], [9.294, 2.764, 6.109], [7.911, 4.792, 9.532], [5.089, 1.95, 5.837], [5.335, 7.147, 10.998], [3.005, 4.248, 9.4], [7.906, 3.385, 8.71], [2.413, 2.084, 10.574], [3.947, 0.714, 7.738], [6.275, 1.29, 12.057], [9.305, 6.053, 7.26], [-0.012, 1.68, 9.493], [6.349, 5.993, 7.215], [1.198, 6.031, 12.03], [0.854, 9.382, 14.624], [7.565, 9.588, 8.709], [6.233, 4.165, 5.278], [8.697, 0.02, 11.843], [6.339, 5.727, 5.608], [6.504, 0.295, 8.483], [4.956, 0.278, 8.9], [10.267, 10.4, 11.857], [2.498, 0.951, 5.593], [7.126, 8.416, 7.69], [6.422, 2.822, 6.146], [9.533, 4.225, 5.384], [9.123, 5.611, 11.677], [3.832, 6.547, 10.953], [5.032, 5.968, 18.325], [4.675, 10.248, 10.306], [5.906, 7.376, 7.92], [1.834, 2.604, 19.735], [8.88, 2.704, 19.755], [0.801, 7.801, 15.068], [8.98, 6.8, 23.45], [5.609, 7.595, 19.815], [1.976, 8.054, 21.866], [3.631, 9.21, 20.244], [1.979, 0.079, 22.06], [3.729, 9.466, 22.349], [5.478, 8.054, 21.868], [8.339, 2.921, 16.47], [0.232, 5.65, 23.873], [3.729, 2.843, 23.821], [8.979, 5.327, 22.064], [0.229, 8.089, 23.822], [5.477, 2.803, 21.864], [7.225, 2.842, 23.82], [7.228, 8.092, 23.825], [3.73, 0.403, 23.874], [3.625, 6.715, 20.24], [2.203, 4.241, 18.508], [7.285, 9.16, 20.212], [3.729, 4.215, 22.349], [0.229, 9.464, 22.352], [5.449, 8.969, 18.398], [10.65, 1.391, 19.927], [0.23, 2.841, 23.818], [7.228, 0.402, 23.879], [1.979, 2.804, 21.864], [9.938, 2.738, 15.425], [0.207, 3.979, 20.181], [3.73, 5.652, 23.876], [2.19, 6.671, 18.174], [8.978, 8.054, 21.868], [5.481, 0.078, 22.06], [0.158, 0.108, 18.382], [3.949, 4.02, 20.206], [5.478, 5.329, 22.061], [0.914, 4.897, 16.366], [7.228, 9.465, 22.354], [1.873, 9.535, 18.335], [1.98, 6.799, 23.448], [5.601, 2.599, 19.706], [9.274, 3.908, 18.102], [6.799, 9.913, 11.902], [8.978, 0.078, 22.065], [5.608, 3.423, 17.85], [5.48, 1.55, 23.448], [8.72, 1.397, 17.922], [8.979, 1.55, 23.449], [5.478, 6.8, 23.45], [7.227, 5.653, 23.874], [3.499, 1.506, 19.694], [7.163, -0.107, 18.569], [9.026, 9.268, 18.189], [0.23, 0.402, 23.875], [1.98, 1.551, 23.447], [0.269, 6.651, 19.984], [0.162, 9.244, 20.162], [1.906, 8.028, 19.783], [7.227, 4.215, 22.349], [1.231, 1.841, 17.745], [0.23, 4.215, 22.348], [7.386, 4.776, 16.288], [7.218, 3.858, 20.205], [9.608, 6.862, 17.764], [9.024, 7.755, 19.722], [1.982, 5.329, 22.058], [0.246, 5.28, 18.411], [3.725, 8.093, 23.819], [8.978, 2.804, 21.866], [3.884, -0.132, 18.551], [5.388, 7.078, 14.313], [10.454, 9.994, 15.894], [4.974, 0.196, 14.478], [7.24, 9.471, 13.864], [2.907, 5.766, 12.168], [1.41, 2.844, 15.885], [4.152, 8.376, 15.431], [9.002, 8.292, 16.199], [7.316, 1.368, 20.017], [5.818, 4.919, 17.021], [7.351, 6.708, 19.607], [3.48, 5.384, 19.1], [4.756, 5.497, 15.746], [3.444, 6.392, 13.686], [7.156, 9.772, 16.496], [2.347, 6.53, 15.916], [5.541, 1.009, 18.36], [3.312, 4.068, 12.028], [6.668, 0.148, 15.04], [0.409, 1.406, 12.065], [7.196, 1.761, 15.321], [3.53, 0.207, 16.634]]}, "run_times": ["melt and quench of 2 cells with the learned potential PET-MAD, 64 runs (166 atoms): 2,166 to 7,622 s each on 4 vCPUs (AMD EPYC, Intel Xeon).", "r²SCAN relaxation, 128 runs (166 atoms): 136 to 1,329 s each on 16 vCPUs (AMD EPYC, Intel Xeon).", "HSE06 single point, 4 runs (166 atoms): 404 to 640 s each on 16 vCPUs (AMD EPYC, Intel Xeon)."]}